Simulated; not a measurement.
{"material": "amorphous SiO₂/largely crystalline HfO₂ with an oxide layer of Ga, at 3.6×10¹⁴ cations/cm²", "family": "thinner and thicker dipole layers between amorphous silica and largely crystalline hafnia", "design": {"dopant": "Ga", "codopant": null, "share": 50, "cations": 4}, "added_cations_1e14_per_cm2": {"Ga": 3.63}, "method": "Learned potentials made this structure. NEP89 quenched the two films, and PET-MAD relaxed them, and then, with every mass set to 25 u, melted the middle of the stack at 5000 K, held it at 3200 K for 4.5 ps, cooled it to 1400 K in 9 ps and then to 100 K, and relaxed it. r²SCAN at 500 eV (PAW, Γ point, dipole correction) then relaxed it for up to 12 steps, towards 0.12 eV/Å. Atoms tagged 0 stayed where the potentials put them, and those tagged 2 moved as one body. The undoped stacks' and crystalline oxides' values were calculated beforehand in the DFT code, with the same PAW files. A threshold shift is the vacuum step of a blank, which is the same stack with a layer of HfO₂, less this stack's. The blank's layer has as many cations as this one. What HSE06 adds to the blank is taken from a blank with eight. No cell was tested for whether bonds still join the silica to the hafnia.", "check_against_measurements": "At this dose the method failed its check. With La, Al and Y, mean shifts from the blank were 0.165 V off, where predicting no shift gives 0.166, though the three came out in the measured order. From the stack with no layer, which wasn't the check's zero, they were 0.05 V off. The measured values were interpolated or scaled from other doses, and the other elements and quantities are unchecked at this one. No measured shift was compared for Ga.", "limits": "There is no silicon channel, gate metal or fixed charge, and the layer was put at the interface by hand. The potentials have no explicit long-range electrostatics. PET-MAD's energies favour large dipoles more than r²SCAN's do, so it probably exaggerates differences between layers. The slab's free faces can set its gap. The melt's height is fixed by an assumed volume for each oxide, which the added thickness mostly repeats.", "note": "This is one small glass. Its step scatters from glass to glass by 0.6 to 1.2 V, depending on the layer, so only the mean of many is a prediction. A state's shares are as the DFT code divides it among the atoms, and another division would give other shares.", "zero_of_the_shifts": "The blank only adds HfO₂ to HfO₂, which should shift nothing, yet its vacuum step lies 0.21 ± 0.05 V from that of the stack with no layer, for an unknown cause. So the zero of these shifts is unsure by about that much, and those from the blank were mostly more negative than the measured ones.", "threshold_shift_of_all_cells_V": {"mean": 0.1, "standard_error": 0.074, "cells": 126, "mean_from_the_stack_with_no_layer": 0.311}, "r2SCAN": {"vacuum_step_hafnia_less_silica_eV": -1.206, "slab_gap_eV": 4.001, "highest_filled_state_shares": {"O": 0.94, "Si": 0.0, "Hf": 0.04, "Ga": 0.02}, "lowest_empty_state_shares": {"O": 0.37, "Si": 0.0, "Hf": 0.62, "Ga": 0.0}, "threshold_shift_V": 0.445, "largest_force_left_eV_per_angstrom": 0.109, "dopants": {"Ga": {"effective_coordination_number": 4.1, "oxygen_bond_angstrom": 1.871, "share_of_its_oxygens_on_Si": 0.64, "share_of_its_oxygens_on_Hf": 0.57}}, "Si_O_Si_bridges": 42, "oxygens_on_one_Si": 12, "O_O_bonds": 0}, "structure_from_the_learned_potentials": {"cell_angstrom": [10.5, 10.5, 28.0], "elements": "O Si O O O Si Si Si Si O O Si O O Si O O Si O O O Si O O O O O Si Si Si O O O O O Si O Si O Si O O O Si Si O O O Si Si O O Si O Si O O O O O O Si O O Si O O O O O O Si Hf O O Hf O Hf O Hf O O Hf O Hf O O O O O Hf Hf Hf O O Hf O O O Hf O Hf O Hf O O O O Hf Hf Hf Hf O Hf O O O Hf O O O O O Hf O Hf O O O O Hf O O O O Hf O O O O O Hf O O Ga O O O Ga O Ga O O Ga", "tags": "0001011010000111101011011110001101000101110000011001111010000110010101112222112111222211111122212211222211112211122221122121221111122111212222111111111111", "positions_angstrom": [[9.705, 2.914, 5.515], [5.353, 4.503, 6.926], [2.316, 9.972, 6.04], [6.196, 3.871, 10.862], [0.91, 6.389, 7.856], [8.606, 8.827, 13.743], [4.296, 1.344, 13.525], [0.956, 6.766, 6.257], [1.994, 7.234, 11.851], [6.154, 0.969, 8.122], [7.594, 1.298, 5.953], [10.492, 2.656, 8.666], [0.578, 3.699, 7.57], [7.621, 8.986, 10.114], [5.016, 2.828, 11.134], [1.523, 7.231, 10.286], [2.017, 10.174, 10.486], [9.18, 1.547, 6.292], [4.722, 9.989, 10.382], [6.654, 5.392, 6.547], [1.163, 3.811, 11.928], [3.37, 9.836, 11.302], [1.204, 1.643, 9.044], [0.125, 1.063, 15.196], [8.256, 7.225, 13.44], [5.432, 2.043, 12.52], [9.216, 4.709, 12.27], [7.882, 5.614, 7.552], [3.874, 9.891, 6.577], [2.011, 6.292, 9.042], [0.647, 7.25, 12.829], [6.462, 6.42, 10.168], [5.508, 2.968, 6.409], [2.794, 5.857, 12.101], [10.183, 0.298, 5.942], [0.75, 9.684, 6.505], [4.953, 0.424, 5.874], [7.771, 7.392, 9.799], [9.308, 1.839, 7.89], [2.449, 4.497, 11.303], [9.866, 0.029, 10.173], [3.665, 3.522, 11.588], [0.666, 5.363, 5.433], [6.073, 1.426, 6.556], [3.725, 6.947, 6.739], [9.153, 5.271, 6.708], [5.13, 4.514, 8.547], [2.247, 4.827, 9.712], [10.094, 3.468, 11.752], [10.303, 4.247, 6.249], [4.221, 5.457, 6.282], [9.915, 3.15, 10.138], [0.84, 0.104, 9.476], [9.157, 9.305, 12.309], [6.337, 4.879, 9.624], [3.804, 10.355, 8.141], [9.845, 2.291, 12.878], [2.442, 7.147, 5.803], [4.506, 8.368, 6.502], [0.769, 9.697, 8.139], [0.193, 8.203, 6.04], [8.547, 10.037, 10.984], [7.572, 0.694, 11.559], [7.91, 7.113, 8.203], [4.909, 0.551, 9.09], [3.084, 8.409, 12.025], [7.689, 4.542, 8.773], [4.624, 1.941, 9.862], [3.37, 6.848, 8.335], [3.511, 0.308, 12.588], [9.112, 6.92, 10.518], [9.556, 2.197, 14.505], [0.947, 6.518, 22.128], [0.938, 2.516, 20.56], [0.947, 5.042, 20.744], [4.445, 1.264, 22.14], [3.702, 1.282, 16.983], [2.114, 1.617, 15.872], [2.696, 5.368, 22.56], [0.833, 2.291, 18.531], [7.948, 4.269, 17.27], [9.408, 1.345, 17.924], [6.194, 3.928, 21.034], [6.197, 0.116, 22.567], [0.943, 1.261, 22.14], [7.943, 10.295, 20.746], [8.048, 1.595, 14.647], [2.666, 3.26, 18.954], [2.675, 8.543, 18.88], [6.207, 6.616, 18.687], [6.072, 5.286, 17.117], [4.484, 2.539, 18.284], [7.945, 6.517, 22.131], [4.441, 7.765, 20.553], [0.945, 10.296, 20.739], [9.891, 4.849, 16.964], [2.694, 2.558, 22.515], [7.94, 2.518, 20.555], [3.176, 2.177, 14.293], [10.014, 10.115, 16.781], [6.197, 7.807, 22.508], [7.944, 1.266, 22.139], [4.446, 10.292, 20.752], [2.695, 3.926, 21.039], [9.856, 3.683, 18.848], [1.251, 0.608, 17.508], [6.384, 1.458, 17.611], [1.977, 6.212, 15.101], [6.194, 9.179, 21.036], [9.694, 9.182, 21.025], [6.299, 10.407, 16.247], [2.748, 5.196, 16.536], [0.821, 8.458, 16.637], [4.445, 6.512, 22.135], [2.688, 7.81, 22.505], [9.687, 2.562, 22.516], [7.94, 7.767, 20.546], [0.806, 7.602, 18.452], [6.448, 5.103, 15.143], [9.696, 5.373, 22.558], [4.444, 5.041, 20.745], [8.044, 9.591, 16.913], [9.695, 7.813, 22.496], [4.608, 8.031, 18.358], [4.441, 2.514, 20.555], [2.693, 9.178, 21.031], [1.443, 3.29, 16.717], [4.143, 6.444, 17.166], [9.666, 6.146, 15.427], [9.455, 6.536, 18.21], [7.844, 7.876, 18.297], [9.696, 0.118, 22.556], [6.195, 5.366, 22.559], [9.801, 9.045, 18.786], [4.949, 9.181, 16.734], [7.893, 2.605, 18.397], [2.69, 0.116, 22.559], [4.428, 3.94, 16.847], [7.944, 5.045, 20.743], [0.947, 7.767, 20.542], [6.192, 2.559, 22.509], [9.693, 3.93, 21.039], [6.116, 3.718, 18.905], [9.806, 8.902, 14.825], [7.053, 0.846, 13.302], [7.273, 9.609, 14.202], [7.254, 7.056, 16.534], [9.72, 3.518, 15.387], [0.537, 7.372, 15.016], [6.257, 9.132, 18.977], [9.516, 6.471, 12.186], [5.432, 0.723, 14.507], [1.277, 5.722, 17.749], [7.821, 6.224, 14.973]]}, "structure_after_r2SCAN": {"cell_angstrom": [10.5, 10.5, 28.0], "elements": "O Si O O O Si Si Si Si O O Si O O Si O O Si O O O Si O O O O O Si Si Si O O O O O Si O Si O Si O O O Si Si O O O Si Si O O Si O Si O O O O O O Si O O Si O O O O O O Si Hf O O Hf O Hf O Hf O O Hf O Hf O O O O O Hf Hf Hf O O Hf O O O Hf O Hf O Hf O O O O Hf Hf Hf Hf O Hf O O O Hf O O O O O Hf O Hf O O O O Hf O O O O Hf O O O O O Hf O O Ga O O O Ga O Ga O O Ga", "tags": "0001011010000111101011011110001101000101110000011001111010000110010101112222112111222211111122212211222211112211122221122121221111122111212222111111111111", "positions_angstrom": [[9.705, 2.914, 5.515], [5.353, 4.503, 6.926], [2.316, 9.972, 6.04], [6.22, 3.862, 10.846], [0.91, 6.389, 7.856], [8.602, 8.601, 13.636], [4.424, 1.346, 13.472], [0.956, 6.766, 6.257], [2.066, 7.221, 11.801], [6.154, 0.969, 8.122], [7.594, 1.298, 5.953], [10.492, 2.656, 8.666], [0.578, 3.699, 7.57], [7.675, 8.929, 10.106], [5.041, 2.823, 11.107], [1.548, 7.262, 10.261], [2.04, 10.182, 10.481], [9.18, 1.547, 6.292], [4.739, 9.995, 10.388], [6.654, 5.392, 6.547], [1.185, 3.863, 11.924], [3.386, 9.854, 11.307], [1.204, 1.643, 9.044], [0.347, 0.66, 14.864], [8.246, 7.036, 13.213], [5.508, 2.022, 12.447], [9.218, 4.571, 12.284], [7.882, 5.614, 7.552], [3.874, 9.891, 6.577], [2.011, 6.292, 9.042], [0.704, 7.118, 12.756], [6.491, 6.406, 10.185], [5.508, 2.968, 6.409], [2.914, 5.872, 11.992], [10.183, 0.298, 5.942], [0.75, 9.684, 6.505], [4.953, 0.424, 5.874], [7.811, 7.346, 9.796], [9.308, 1.839, 7.89], [2.489, 4.491, 11.273], [9.895, 0.015, 10.166], [3.684, 3.499, 11.564], [0.666, 5.363, 5.433], [6.073, 1.426, 6.556], [3.725, 6.947, 6.739], [9.153, 5.271, 6.708], [5.13, 4.514, 8.547], [2.23, 4.82, 9.691], [10.15, 3.385, 11.72], [10.303, 4.247, 6.249], [4.221, 5.457, 6.282], [9.934, 3.174, 10.108], [0.859, 0.103, 9.471], [9.195, 9.224, 12.273], [6.34, 4.876, 9.62], [3.804, 10.355, 8.141], [9.988, 2.076, 12.678], [2.442, 7.147, 5.803], [4.506, 8.368, 6.502], [0.769, 9.697, 8.139], [0.193, 8.203, 6.04], [8.594, 9.982, 10.962], [7.594, 0.621, 11.512], [7.91, 7.113, 8.203], [4.909, 0.551, 9.09], [3.095, 8.43, 12.041], [7.689, 4.542, 8.773], [4.612, 1.944, 9.838], [3.37, 6.848, 8.335], [3.522, 0.324, 12.599], [9.184, 6.822, 10.424], [9.784, 1.831, 14.297], [1.097, 6.038, 21.784], [1.089, 2.036, 20.216], [1.097, 4.561, 20.401], [4.595, 0.784, 21.797], [3.915, 0.73, 16.702], [2.302, 1.07, 15.593], [2.846, 4.888, 22.217], [0.983, 1.878, 18.184], [8.064, 3.846, 16.926], [9.54, 0.944, 17.56], [6.344, 3.447, 20.69], [6.347, -0.364, 22.223], [1.093, 0.781, 21.796], [8.093, 9.815, 20.402], [8.283, 1.259, 14.518], [2.826, 2.838, 18.626], [2.815, 8.075, 18.545], [6.341, 6.146, 18.339], [6.182, 4.828, 16.763], [4.648, 2.073, 17.968], [8.095, 6.037, 21.787], [4.592, 7.285, 20.209], [1.095, 9.816, 20.395], [9.979, 4.512, 16.672], [2.844, 2.078, 22.171], [8.09, 2.037, 20.211], [3.358, 2.204, 14.282], [10.098, 9.689, 16.548], [6.347, 7.327, 22.164], [8.094, 0.786, 21.795], [4.596, 9.812, 20.408], [2.845, 3.446, 20.695], [9.989, 3.261, 18.509], [1.391, 0.162, 17.242], [6.514, 1.018, 17.386], [2.062, 5.721, 14.804], [6.345, 8.699, 20.692], [9.844, 8.702, 20.681], [6.318, 9.958, 16.057], [2.866, 4.637, 16.162], [1.013, 8.029, 16.297], [4.596, 6.032, 21.792], [2.839, 7.33, 22.162], [9.837, 2.082, 22.173], [8.091, 7.287, 20.202], [0.988, 7.15, 18.102], [6.562, 4.669, 14.779], [9.846, 4.892, 22.215], [4.594, 4.561, 20.402], [8.1, 9.197, 16.7], [9.845, 7.332, 22.152], [4.716, 7.518, 18.002], [4.592, 2.033, 20.212], [2.844, 8.698, 20.687], [1.695, 2.743, 16.418], [4.236, 5.919, 16.837], [9.748, 5.769, 15.081], [9.588, 6.15, 17.889], [7.947, 7.439, 17.958], [9.846, -0.362, 22.212], [6.345, 4.886, 22.215], [9.981, 8.616, 18.435], [5.012, 8.624, 16.357], [8.031, 2.192, 18.064], [2.84, -0.365, 22.216], [4.613, 3.444, 16.528], [8.094, 4.564, 20.399], [1.097, 7.286, 20.198], [6.342, 2.078, 22.166], [9.843, 3.449, 20.696], [6.262, 3.28, 18.583], [9.787, 8.571, 14.714], [7.126, 0.662, 13.256], [7.246, 9.355, 14.076], [7.359, 6.636, 16.196], [9.994, 3.138, 15.18], [0.663, 6.961, 14.763], [6.343, 8.672, 18.62], [9.579, 6.314, 12.067], [5.552, 0.598, 14.383], [1.409, 5.259, 17.392], [7.903, 5.83, 14.621]]}, "run_times": ["melt and quench of 2 cells with the learned potential PET-MAD, 64 runs (154 atoms): 1,950 to 4,652 s each on 4 vCPUs (AMD EPYC, Intel Xeon).", "r²SCAN relaxation, 128 runs (154 atoms): 86 to 663 s each on 16 vCPUs (AMD EPYC, Intel Xeon).", "HSE06 single point, 4 runs (154 atoms): 330 to 685 s each on 16 vCPUs (AMD EPYC, Intel Xeon)."]}